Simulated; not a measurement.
{"conductor": "Mo (bcc)", "boundary": "Σ5 (210)[001] symmetric tilt boundary", "disorientation_deg": 36.9, "series": ["The resistance of grain boundaries in Mo (bcc): symmetric tilt about [001]", "The resistance of grain boundaries in Mo (bcc): symmetric tilt about [11-2]", "The resistance of grain boundaries in Mo (bcc): the misorientation of the (310) twin, on other planes through [001]", "The resistance of the Σ5 (210)[001] symmetric tilt boundary in cubic conductors"], "method": "Landauer transmission at zero bias between two semi-infinite perfect crystals, from plane-wave PAW DFT in our DFT code, in r²SCAN, PBEsol and LAK (the meta-GGA of Lebeda, Aschebrock and Kümmel), all on one structure. The junction's potential comes from a slab of 277 atoms, with about 15 Å or more of each crystal, k-points that span 38 Å or more, a Gaussian smearing of 0.1 eV and no search for lower electronic states. In r²SCAN and PBEsol the program then solved that slab again with Fermi–Dirac occupations at 300 K, on k-points that it chose for an error of 1% in the resistance (90 inequivalent ones in r²SCAN, where the table of runs counts the first run's). Each crystal's potential comes from a bulk run of its own. The plane waves fade out smoothly around 450 eV in r²SCAN, 300 eV in PBEsol and 570 eV in LAK. The conductance per area, G, is averaged over the electrons' energies at 300 K, with the atoms at rest, and is summed over 359 inequivalent k-points in r²SCAN, which the program refined. With G₁ and G₂ the perfect crystals' ballistic conductances, the specific resistance is 1/G − (1/G₁ + 1/G₂)/2, a formula that takes the arriving electrons' directions to be randomised. 1 fΩ m² is 10⁻¹⁵ Ω m². In LAK we left out the program's second self-consistent run, at 300 K and on refined k-points.", "structure_found_by": "The clean boundary is flat, ordered and at 0 K. 8,089 trials on interatomic potentials, ranked by the learned potential PET-MAD, proposed its forms. r²SCAN relaxed the best in a periodic bicrystal, whose boundaries are about 13 Å apart, and this is the lowest that ended soundly, or the simplest that ties with it. It was then set between two perfect crystals at r²SCAN's lattice, which were held at the offset of that bicrystal's grains, and r²SCAN relaxed the 19 Å between them again, in a slab with about 7 Å or more of each.", "tests": "On 15 ordered grain boundaries in 11 conductors, 25 Å of each crystal in the slab changed the resistance by at most 0.5%. Relaxing a region about 10 Å thicker around each of those boundaries changed its resistance by at most 2%. As a second code, SIESTA with TBtrans repeated 200 of our smaller ordered boundaries in PBEsol, on the same structures and by the same formula. Of those, 95 had a guest, and 183 were drawn at random. It gave no result on 2 more. Our DFT code's whole resistance differed from SIESTA's by a median 1.3%, and by at most 20%.", "lab_check": "This method missed its lab check. As a share of what measured polycrystals show for each boundary crossed, which is itself uncertain by up to twofold, the median resistance of clean coincidence boundaries was about 90% in Al, 20% in Cu and 20% in Ni. Against less certain measurements it was about 50% in Au and 80% in Mo. Aluminium's coherent twin resisted 9 times as much as in its one measurement, in each of two programs. Earlier studies by this method missed too, as real boundaries in bulk metals resisted more than the calculated ones.", "results": {"r²SCAN": {"specific_resistance_fOhm_m2": 0.947, "conductance_per_fOhm_m2": 0.5644, "perfect_crystal's_ballistic_conductance_per_fOhm_m2": 1.21, "percent_of_channels_reflected": 53.4, "program's_estimate_of_the_k_sum's_error_in_the_conductance_percent": 0.8}, "PBEsol": {"specific_resistance_fOhm_m2": 0.909, "conductance_per_fOhm_m2": 0.5857, "perfect_crystal's_ballistic_conductance_per_fOhm_m2": 1.25, "percent_of_channels_reflected": 53.3, "program's_estimate_of_the_k_sum's_error_in_the_conductance_percent": 0.8}, "LAK": {"specific_resistance_fOhm_m2": 0.991, "conductance_per_fOhm_m2": 0.541, "perfect_crystal's_ballistic_conductance_per_fOhm_m2": 1.17, "percent_of_channels_reflected": 53.6, "program's_estimate_of_the_k_sum's_error_in_the_conductance_percent": 0.9}}, "range_across_methods_as_percent_of_their_mean": 8.6, "resistivity_that_one_such_boundary_across_a_line_every_10_nm_would_add_uOhm_cm": {"r²SCAN": 9.47, "PBEsol": 9.09, "LAK": 9.91}, "copper_calculated_likewise": {"boundary": "Σ5 (210)[001] symmetric tilt boundary", "specific_resistance_fOhm_m2": {"r²SCAN": 0.142, "PBEsol": 0.14, "LAK": 0.146}, "this_boundary's_over_that": {"r²SCAN": 6.7, "PBEsol": 6.5, "LAK": 6.8}}, "the_boundary": {"about": "In r²SCAN, for the clean boundary in the periodic bicrystal. A bond joins atoms within 3.8 Å. An atom is disturbed if its neighbours lie, as a root mean square, over a tenth of the shortest bond from their places in either grain.", "lattice_constants_A": [3.151, 3.151, 3.151], "energy_J_m2": 2.16, "excess_volume_A3_per_A2": 0.24, "repeat's_area_A2": 88.8, "the_boundary's_plane_is": "no mirror or glide plane", "disturbed_atoms_per_nm2": 34.9, "net_bonds_missing_per_nm2": 2.3, "shortest_distances_A": {"bicrystal": {"Mo–Mo": 2.51}, "bulk": {"Mo–Mo": 2.73}}}, "its_electrons": {"method": "r²SCAN", "percent_reflected_at_0.15_eV_below_the_Fermi_level_at_it_and_0.15_eV_above": [52, 53, 55], "least_and_most_Bader_charge_e": {"between_the_crystals": {"Mo": [-0.09, 0.11]}, "in_the_lower_crystal": {"Mo": 0.01}}}, "structure": {"repeat_in_the_plane_A": [[12.6031, 0.0, 0.0], [0.0, 7.0453, 0.0]], "lower_crystal": {"fills_the_heights_below_A": 3.377, "vectors_A": [[3.1508, 0.0, 0.0], [0.0, 7.0453, 0.0], [-1.5754, 2.1136, 0.7045]], "atoms_A": [["Mo", 2.384, 0.0, 6.548]]}, "atoms_between_A": [["Mo", 8.683, 5.638, 3.73], ["Mo", 11.835, 5.636, 3.724], ["Mo", 2.386, 5.637, 3.726], ["Mo", 5.535, 5.64, 3.733], ["Mo", 7.108, 0.709, 4.441], ["Mo", 10.257, 0.707, 4.433], ["Mo", 0.809, 0.707, 4.431], ["Mo", 3.962, 0.708, 4.438], ["Mo", 5.536, 2.819, 5.149], ["Mo", 8.681, 2.817, 5.143], ["Mo", 11.834, 2.816, 5.131], ["Mo", 2.387, 2.816, 5.136], ["Mo", 3.963, 4.937, 5.845], ["Mo", 7.107, 4.937, 5.848], ["Mo", 10.254, 4.936, 5.839], ["Mo", 0.81, 4.938, 5.835], ["Mo", 11.831, 0.003, 6.539], ["Mo", 2.391, 0.004, 6.545], ["Mo", 8.677, 0.004, 6.558], ["Mo", 5.537, 0.004, 6.572], ["Mo", 0.809, 2.111, 7.248], ["Mo", 10.254, 2.111, 7.256], ["Mo", 3.963, 2.116, 7.267], ["Mo", 7.106, 2.117, 7.273], ["Mo", 11.833, 4.213, 7.912], ["Mo", 2.387, 4.216, 7.926], ["Mo", 8.681, 4.217, 7.948], ["Mo", 5.535, 4.219, 7.967], ["Mo", 0.809, 6.359, 8.643], ["Mo", 10.25, 6.358, 8.656], ["Mo", 3.97, 6.361, 8.669], ["Mo", 7.105, 6.358, 8.681], ["Mo", 11.832, 1.397, 9.362], ["Mo", 2.387, 1.396, 9.374], ["Mo", 8.679, 1.389, 9.389], ["Mo", 5.536, 1.387, 9.417], ["Mo", 0.794, 3.521, 10.017], ["Mo", 10.276, 3.514, 10.031], ["Mo", 3.943, 3.521, 10.048], ["Mo", 7.113, 3.523, 10.058], ["Mo", 11.835, 5.665, 10.617], ["Mo", 2.364, 5.658, 10.645], ["Mo", 8.728, 5.646, 10.719], ["Mo", 5.52, 5.633, 10.805], ["Mo", 0.828, 0.702, 11.613], ["Mo", 10.222, 0.678, 11.636], ["Mo", 3.992, 0.653, 11.664], ["Mo", 7.082, 0.613, 11.683], ["Mo", 11.836, 2.833, 12.056], ["Mo", 2.342, 2.876, 12.06], ["Mo", 8.705, 2.875, 12.061], ["Mo", 5.511, 2.908, 12.078], ["Mo", 0.661, 5.289, 12.818], ["Mo", 10.698, 5.302, 12.966], ["Mo", 3.151, 5.387, 13.096], ["Mo", 8.207, 5.302, 13.226], ["Mo", 5.641, 5.289, 13.374], ["Mo", 0.791, 2.908, 14.113], ["Mo", 10.2, 2.875, 14.131], ["Mo", 3.959, 2.876, 14.131], ["Mo", 7.068, 2.833, 14.136], ["Mo", 11.823, 0.613, 14.508], ["Mo", 2.309, 0.653, 14.527], ["Mo", 8.683, 0.678, 14.555], ["Mo", 5.474, 0.702, 14.579], ["Mo", 0.782, 5.633, 15.387], ["Mo", 10.177, 5.646, 15.473], ["Mo", 3.938, 5.658, 15.547], ["Mo", 7.069, 5.665, 15.575], ["Mo", 11.792, 3.523, 16.134], ["Mo", 2.359, 3.521, 16.143], ["Mo", 8.629, 3.514, 16.161], ["Mo", 5.508, 3.521, 16.175], ["Mo", 0.765, 1.387, 16.775], ["Mo", 10.226, 1.389, 16.803], ["Mo", 3.915, 1.396, 16.818], ["Mo", 7.073, 1.397, 16.83], ["Mo", 11.8, 6.358, 17.511], ["Mo", 2.332, 6.361, 17.523], ["Mo", 8.655, 6.358, 17.536], ["Mo", 5.492, 6.359, 17.549], ["Mo", 0.767, 4.219, 18.225], ["Mo", 10.224, 4.217, 18.244], ["Mo", 3.915, 4.216, 18.265], ["Mo", 7.071, 4.213, 18.28], ["Mo", 11.798, 2.117, 18.919], ["Mo", 2.339, 2.116, 18.925], ["Mo", 8.65, 2.111, 18.935], ["Mo", 5.492, 2.111, 18.944], ["Mo", 0.765, 0.004, 19.619], ["Mo", 10.228, 0.004, 19.634], ["Mo", 3.91, 0.004, 19.646], ["Mo", 7.073, 0.003, 19.653], ["Mo", 11.798, 4.937, 20.344], ["Mo", 8.651, 4.936, 20.353], ["Mo", 5.492, 4.938, 20.356], ["Mo", 2.338, 4.937, 20.347], ["Mo", 0.766, 2.819, 21.043], ["Mo", 10.224, 2.817, 21.049], ["Mo", 7.07, 2.816, 21.061], ["Mo", 3.914, 2.816, 21.056], ["Mo", 2.34, 0.708, 21.754], ["Mo", 11.797, 0.709, 21.75], ["Mo", 8.648, 0.707, 21.759], ["Mo", 5.492, 0.707, 21.761], ["Mo", 3.916, 5.637, 22.466], ["Mo", 0.767, 5.64, 22.458], ["Mo", 10.221, 5.638, 22.462], ["Mo", 7.07, 5.636, 22.468]], "upper_crystal": {"fills_the_heights_above_A": 22.814, "vectors_A": [[-3.1508, 0.0, 0.0], [0.0, -7.0453, 0.0], [1.5754, -2.1136, 0.7045]], "atoms_A": [["Mo", 10.22, 7.045, 19.644]]}}, "run_times": ["r²SCAN relaxation between two leads, in our DFT code (189 atoms): 23 s on one H200.", "r²SCAN transmission in our DFT code (277 atoms): 4,622 s on one H200.", "PBEsol transmission in our DFT code (277 atoms): 956 s on one H200.", "transmission in our DFT code, with no result as it passed its time limit: 7,204 s on one H200.", "LAK transmission in our DFT code, in which at least one calculation stopped for want of memory (277 atoms): 481 s on 32 vCPUs (AMD EPYC).", "LAK transmission in our DFT code (277 atoms): 560 s on one H200."]}